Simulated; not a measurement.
{"formula": "La2Pt4Ge3P", "space_group": "P-4m2", "property": "optical response and colour of a metal", "method": {"name": "r²SCAN", "program": "dft", "known_error": "In our tests on 21 metals, its reflectance near 633 nm missed the measured one by 4 percentage points in the median, but by 19 to 28 in copper, TiN and AuAl₂, and in an earlier test by 38 in VN."}, "notes": ["The spectrum is that of independent particles, without local fields or spin–orbit coupling. The free electrons' damping isn't calculated, but taken as 0.1 eV. The transitions between bands are smeared by 0.1 eV, and their lifetimes, which would smooth peaks and dips, are left out.", "A reflectance is a flat surface's at normal incidence, and the colour is that of its mirror reflection in daylight. They and ε are means over polarisations. The film is free-standing and has that mean ε, and the sunlight is AM1.5G. The sphere is far smaller than the wavelength, and a value for a range is a mean over photon energy.", "r²SCAN misplaces the f levels of La, so the transitions from or to them are unreliable.", "The lowest plasmon is taken as the first energy at which ε₁ rises through zero with an ε₂ under 2, or under 5 if that zero is sharp. The strongest peak of energy loss can lie far higher. Over 8 eV ε₁ often grazes zero, so the plasmon can be many eV wide, and another zero could have counted. Its energy hasn't been tested against measurement."], "structure": {"cell": {"a": 4.421, "c": 9.809}, "sites": [["La", "2g", 0, 0.5, 0.2568], ["Pt", "1a", 0, 0, 0], ["Pt", "1b", 0.5, 0.5, 0], ["Pt", "2g", 0, 0.5, 0.6126], ["Ge", "1c", 0.5, 0.5, 0.5], ["Ge", "2g", 0, 0.5, 0.8698], ["P", "1d", 0, 0, 0.5]], "relaxed_in": "r²SCAN", "starting_structure": "a calculated one from the Alexandria database"}, "values": {"unscreened_plasma_energy_of_free_electrons_eV": 4.22, "least_unscreened_plasma_energy_over_polarisations_eV": 2.46, "polarisation_of_plasmon_and_onset": "across c", "lowest_plasmon_eV": 15.47, "interband_onset_eV": null, "reflectance_percent": {"450 nm": 42, "550 nm": 45, "633 nm": 48, "650 nm": 48}, "permittivity_at_633_nm": {"ε1": 0.66, "ε2": 15}, "interband_ε2": {"0.5 eV": 66, "0.75 eV": 34, "1 eV": 22, "1.25 eV": 17, "1.5 eV": 15, "2 eV": 14, "3 eV": 9.9, "5 eV": 8.5}, "colour_CIELAB": {"L*": 73, "a*": 0, "b*": 4, "C*": 4}, "sunlight_absorbed_by_an_opaque_piece_percent": 45, "daylight_through_a_10_nm_film_percent": 32, "width_of_hyperbolic_range_eV": 0.0, "absorption_of_a_small_sphere_in_water_um2_per_um3": {"400 to 700 nm": 18, "700 to 1350 nm": 7.8}, "mean_interband_ε2_from_800_to_2500_nm": 27}, "ground_state": {"method": "r²SCAN", "program": "dft", "energy_above_hull_meV_per_atom": 45, "magnetic_order": "none"}, "notes_on_the_results": {"notes": ["The free electrons' plasma energy is 4.22 eV (4.9 across c and 2.5 along c). The plasmon is given for light polarised across c, where the crystal conducts best. That polarisation's ε₁ first rises through zero at 1.63 eV, but with an ε₂ of 14 that is too damped to count as a plasmon. The lowest zero that is sharp, or has little loss, is the plasmon at 15.47 eV.", "For light polarised across c, the ε₂ of the transitions between bands is already over 1 at 0.3 eV, the lowest energy that is looked at, so no onset is given. A clear window, in which it stays under 1 just above the plasmon, is looked for only where the plasmon lies under 5 eV.", "At 633 nm, depending on the polarisation, it reflects 49% across c and 46% along c, a contrast of 3 points.", "The absorption of a small sphere of it in water has no strong, clear peak between 0.5 and 5 eV, but rises to 48 μm² per μm³ by 5 eV. The sphere's plasmon needs ε₁ near −3.5 and a small ε₂.", "From 6.05 eV to 6.74 eV, ε₁ is negative for one polarisation and positive for another, and that is the widest of several such stretches. But to count as hyperbolic it has to be larger in size than ε₂ in both, and no such range is 0.05 eV wide. Within that stretch it comes nearest at 6.48 eV, where ε is 0.81 + 8.2i across c and −0.57 + 7.0i along c."]}, "run_times": {"this_property": ["r²SCAN single point with independent-particle optics (10 atoms, 294 k-points, 147-point k-mesh for the optics, 173 bands, k·p interpolation between the k-points): 2.2 min on 4 vCPUs (Intel Xeon)."]}}